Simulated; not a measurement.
{"formula": "LiCe2MnS5", "space_group": "Cmc2_1", "property": "relaxed structure and formation energy", "method": {"name": "r²SCAN", "program": "dft", "known_error": "On magnetic metals in our tests, it missed measured formation enthalpies by 0.08 eV per atom and volumes by 2% on average. Its competing phases and elements may have used any of our builds. Put on one zero, their energies agreed within 0.13 meV per atom in nine of ten, but about one magnetic run in fifty ended in another state."}, "notes": ["A learned potential took the relaxation's first steps, and DFT finished it. No distortion of lower symmetry was looked for, except any that an order of spins or orbitals brings, so the crystal may be unstable against one.", "The hull is built from a list of measured and predicted phases of these elements, in the same method. Most of those were relaxed by a learned potential and then loosely by DFT, which in a few left the potential's cell as it was.", "In our tests the cohesive energies of 22 transition metals missed by 0.4 eV per atom on average, and a compound carries its elements' errors in proportion.", "A label such as Ce1 counts that element's sites, in the structure's order.", "The formation energy is relative to bcc Li, fcc Ce, antiferromagnetic δ-Mn (lower in r²SCAN than its usual form) and orthorhombic S₈.", "Our list of phases has no other structure of this formula, so none was compared.", "r²SCAN leaves the 4f electron of trivalent Ce at the Fermi level, which can make an insulator a metal. A partly filled 4f shell has several states in r²SCAN, and a calculation can end in one that is up to 0.1 eV per atom above the lowest.", "Without a U, r²SCAN can turn an insulating sulfide or selenide with moments into a metal, as r²SCAN did GaV₄S₈ in our tests, though most such metals had no gap in HSE06 either.", "r²SCAN can give a metal moments that are too large, or that the real one lacks, and can choose the wrong order.", "The moment on Ce is the spin alone, without the orbital moment, which opposes the spin and is usually larger."], "caution": "Some of these results are doubtful; see the notes after them.", "structure": {"cell": {"a": 3.99, "b": 16.915, "c": 10.8}, "sites": [["Li", "4a", 0, 0.221, 0], ["Ce", "4a", 0, 0.1128, 0.305], ["Ce", "4a", 0, 0.1253, 0.688], ["Mn", "4a", 0, 0.4096, 0.4859], ["S", "4a", 0, 0.032, 0.0583], ["S", "4a", 0, 0.2986, 0.3445], ["S", "4a", 0, 0.3133, 0.6498], ["S", "4a", 0, 0.3582, 1.0003], ["S", "4a", 0, 0.4825, 0.2984]], "relaxed_in": "r²SCAN", "before_relaxation": {"source": "a calculated one from the Alexandria database", "space_group": "Cmc2_1", "cell": {"a": 3.953, "b": 16.727, "c": 10.802}, "sites": [["Li", "4a", 0, 0.2197, 0], ["Ce", "4a", 0, 0.1135, 0.3015], ["Ce", "4a", 0, 0.1239, 0.6852], ["Mn", "4a", 0, 0.4093, 0.4829], ["S", "4a", 0, 0.0308, 0.0594], ["S", "4a", 0, 0.2987, 0.3403], ["S", "4a", 0, 0.3097, 0.6502], ["S", "4a", 0, 0.3596, 0.9967], ["S", "4a", 0, 0.4849, 0.2926]]}}, "values": {"formation_energy_eV_per_atom": -1.876, "energy_above_hull_meV_per_atom": 2, "cohesive_energy_eV_per_atom": 4.93, "band_gap_eV": 0.0, "states_at_fermi_level_per_eV_per_atom": 0.38, "unenhanced_sommerfeld_coefficient_mJ_per_K2_per_mol_of_atoms": 0.91, "density_g_per_cm3": 4.58, "volume_Å3_per_atom": 20.25, "magnetic_order": "antiferromagnetic", "kind_of_order_is_decided_in_this_method": true, "net_moment_μB_per_formula_unit": 0.0, "dimensions_of_bonding": 3, "is_polar": true, "nearest_neighbours_Å": {"Li–S": 2.32, "Mn–S": 2.36, "Ce–S": 2.86}, "neighbours": {"Li": "5 S (1 at 2.32 and 4 at 2.63 Å) [LiS₅ square pyramid]", "Ce1": "9 S (8 at 2.89 to 3.17 and 1 at 3.67 Å)", "Ce2": "8 S at 2.86 to 3.21 Å", "Mn": "5 S at 2.36 to 2.42 Å [MnS₅ trigonal bipyramid]", "S1": "2 Mn at 2.36 Å (116° apart) and 3 Ce (1 at 2.99, 1 at 3.01 and 1 at 3.67 Å)", "S2 and S3": "1 Mn at 2.41 to 2.42 Å, 2 Li at 2.63 Å and 3 Ce at 2.89 to 3.21 Å", "S4": "1 Li at 2.32 Å and 4 Ce (2 at 2.86 and 2 at 2.94 Å)", "S5": "1 Mn at 2.37 Å and 4 Ce (2 at 2.95 and 2 at 2.97 Å)"}, "shortest_distances_of_other_pairs_Å": {"Li–Mn": 2.98, "Li–Ce": 3.74, "Ce–Mn": 3.83, "Li–Li": 3.99, "Ce–Ce": 3.99, "Mn–Mn": 3.99}, "lowest_mixture_of_other_formulas": [{"formula": "Ce3S5", "space_group": "Pnma", "share_of_atoms": 0.593, "formation_energy_eV_per_atom": -2.314, "structure_is_by_analogy": true}, {"formula": "MnS", "space_group": "F-43m", "share_of_atoms": 0.148, "formation_energy_eV_per_atom": -1.12, "structure_is_from": "the Materials Project"}, {"formula": "LiMnS2", "space_group": "Pnnm", "share_of_atoms": 0.148, "formation_energy_eV_per_atom": -1.166, "structure_is_from": "our own calculations"}, {"formula": "Li2S", "space_group": "Fm-3m", "share_of_atoms": 0.111, "formation_energy_eV_per_atom": -1.511, "structure_is_from": "the Materials Project"}], "energy_above_that_mixture_meV_per_atom": 2}, "notes_on_the_results": {"notes": ["The states at the Fermi level are averaged over about 0.1 eV. Its bands overlap so little that this average may be what gives it most of them, so they and the Sommerfeld coefficient are only rough.", "Through its 5 S, Li shares edges with 2 Li, 6 Ce and 2 Mn, and corners with 4 Ce. Through its 9 S, Ce1 shares faces with 4 Ce, edges with 3 Li, 2 Ce and 4 Mn, and corners with 2 Li, 6 Ce and 1 Mn. Through its 8 S, Ce2 shares faces with 4 Ce, edges with 3 Li, 2 Ce and 2 Mn, and corners with 2 Li, 4 Ce and 3 Mn. Through its 5 S, Mn shares edges with 2 Li and 6 Ce, and corners with 4 Ce and 2 Mn (Mn–S–Mn 116°).", "The MnS in the mixture lies 45 meV per atom below its usual form, which is in space group Fm-3m (COD 9008675).", "In its magnetic order, a distortion shifts atoms by up to 0.02 Å, which is averaged out in the structure that is given. Before that averaging, Ce2 has 8 S at 2.85 to 3.21 Å.", "Any gap is under 0.05 eV, as the valence and conduction bands touch or nearly do."]}, "run_times": {"relaxation_and_ground_state": ["The learned potential PET-OMat, first guess at the structure, which DFT may not use (18 atoms): 8 s on 4 vCPUs (AMD EPYC).", "r²SCAN single point (18 atoms, 48 k-points, spin-polarised): 4.0 min on 4 vCPUs (Intel Xeon).", "r²SCAN single point, 41 runs (spin-polarised): from 54 s (18 atoms, 120 k-points, light settings) to 41 min (36 atoms, 60 k-points, light settings) on 16 vCPUs, summing to 6.8 h.", "r²SCAN single point, 3 runs (36 atoms, 160 k-points, spin-polarised): 36 min to 2.0 h each on 32 vCPUs (Intel Xeon), summing to 4.4 h.", "r²SCAN relaxation (18 atoms, 120 k-points, spin-polarised, 8 steps): 5.2 min on 16 vCPUs (Intel Xeon).", "r²SCAN relaxation, 8 runs (spin-polarised): from 26 min (18 atoms, 120 k-points, 7 steps) to 1.9 h (36 atoms, 160 k-points, 2 steps) on 32 vCPUs (Intel Xeon), summing to 8.9 h.", "r²SCAN single point, with its SCF unconverged, 5 runs (spin-polarised): from 3.6 min (18 atoms, 120 k-points, light settings) to 41 min (36 atoms, 160 k-points) on 16 vCPUs, summing to 95 min.", "r²SCAN relaxation, with its SCF unconverged, 8 runs (spin-polarised): from 2.5 min (18 atoms, 120 k-points) to 48 min (36 atoms, 160 k-points) on 16 vCPUs, summing to 99 min.", "r²SCAN single point (36 atoms, 72 k-points, spin-polarised, light settings): 3.3 min on 16 vCPUs (Intel Xeon).", "r²SCAN single point with band energies, with its SCF unconverged (36 atoms, 160 k-points, bands at 130 k-points, spin-polarised): 23 min on 16 vCPUs (Intel Xeon).", "r²SCAN single point with band energies (36 atoms, 160 k-points, bands at 130 k-points, spin-polarised): 50 min on 32 vCPUs (Intel Xeon).", "Together these used 622 vCPU-hours."]}}